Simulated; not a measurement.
{"formula": "MgCd7Te8", "space_group": "F-43m", "property": "barrier to an ion's migration", "of": {"ion": "Mg", "charge": 2, "mechanism": "interstitial", "path": "the easiest"}, "method": {"name": "r²SCAN+rVV10 in a supercell, on paths from nudged elastic bands in the learned potential PET-MAD", "program": "The DFT code, with UPET 0.3.1 and ASE 3.30 for the paths", "known_error": "For insulators' own interstitials we have compared only four barriers with measurements, and plain r²SCAN was 0.2 to 0.4 eV too low for F in three fluorites, and 0.06 for Ag in AgBr."}, "notes": ["The barrier is the least energy, above the lowest form of one isolated interstitial, at which the hops that were found join into an endless path. The energy to make the interstitial, its binding to other defects, and zero-point motion are left out.", "The supercell has 64 atoms and repeats every 13.0 Å, with the crystal's lattice held. The interstitial is made by adding Mg²⁺, against a uniform background charge, so no polaron goes with it.", "The potential's own values, the hops' lengths, the neighbours at the saddle and the size corrections come from structures that the learned potential PET-MAD relaxed and DFT didn't. The potential was trained on r²SCAN, and has no notion of charge.", "Each energy has its own size correction, for the strain between the defect and its periodic copies, which the potential finds in a cell of 256 atoms.", "The search follows a limited number of forms and hops, and can miss a lower path.", "Fixed settings of the search for hops, unless a run says otherwise: BFGS relaxes the defect's forms to 0.015 eV/Å or for 150 steps, whichever comes first. A band starts with 5 to 9 images between its ends, and has springs of 1 eV/Å² and the improved tangent. FIRE moves it to 0.3 eV/Å or for 25 steps, and then, with its top image climbing and looser limits for the others, to 0.04 eV/Å or for 80 steps. A band that passes a resting place is split there. A top image that hasn't settled is then moved on its own, by BFGS. A hop is given up if its ends relax to other places, if over 0.12 eV/Å is left on its top image, or if an atom jumps over 2.2 Å between images. In a larger cell BFGS relaxes each form and saddle to 0.01 eV/Å or for 110 steps, with a saddle kept from moving along its band. Any band still running 120 minutes into the search is stopped, and so is any relaxation at 180 minutes.", "Fixed settings of DFT's correction of a hop: it takes up to 10 quasi-Newton steps, which start from the potential's force constants and move no atom over 0.2 Å. They end once the next is predicted to change the energy by under 0.02 eV, or 0.06 after the last that is allowed, and that change is added. A saddle whose first forces reach 0.15 eV/Å (rms) is also tested by a step off it, if any step is left.", "The values leave out spin–orbit coupling.", "The remaining notes are on the crystal's structure and ground state.", "The gap in r²SCAN+rVV10 is typically 20 to 30% too narrow, by our tests.", "With spin–orbit coupling a gap in r²SCAN+rVV10 is usually too narrow, so it needn't be nearer the real one than the gap without."], "caution": "Some of these results are doubtful; see the notes after them.", "values": {"barrier_eV": 0.65, "path_crosses_the_crystal": "in all three directions", "hops_calculated_in_DFT": [{"between": "form B and form D", "length_Å": 2.77, "direction": "along ⟨111⟩", "saddle_above_the_lowest_form_eV": 0.62}, {"between": "form C and form D", "length_Å": 2.86, "direction": "along ⟨111⟩", "saddle_above_the_lowest_form_eV": 0.65}], "energy_above_the_lowest_form_eV": {"form A": 0.0, "form B": 0.04, "form D": 0.4}, "neighbours_of_the_moving_ion": {"at_the_limiting_saddle": "3 Te at 2.72 Å and 3 Cd at 3.07 Å", "nearest_other_atom_there": "Te at 4.22 Å", "nearest_Te_there_had_they_not_moved": "2.72 Å"}, "size_correction_in_the_barrier_eV": 0.0, "by_the_learned_potential_alone": {"barrier_eV": 0.81, "energies_along_the_limiting_hop_without_size_correction_eV": [0.21, 0.38, 0.7, 0.8, 0.75, 0.63, 0.54], "limiting_hop_bows_by_Å": 0.0}}, "structure": {"cell": {"a": 13.013}, "sites": [["Mg", "4a", 0, 0, 0], ["Cd", "4b", 0.5, 0.5, 0.5], ["Cd", "24g", 0.0007, 0.25, 0.25], ["Te", "16e", 0.1236, 0.1236, 0.1236], ["Te", "16e", 0.625, 0.625, 0.625]], "relaxed_in": "r²SCAN+rVV10", "starting_structure": "an ordered model of a disordered alloy, made by putting other elements into a structure from the Materials Project or the Crystallography Open Database and relaxing it with the learned potential PET-OMat"}, "ground_state": {"method": "r²SCAN+rVV10", "program": "dft", "energy_above_hull_meV_per_atom": 1, "magnetic_order": "none"}, "notes_on_the_results": {"notes": ["As the potential relaxes it, without DFT, the interstitial can rest in several forms. Form A is at (0.25, 0.25, 0.75), with 4 Te at 2.80 Å and 6 Cd at 3.43 Å. Form B, which is 0.06 eV higher, is at (0.25, 0.50, 0.00), with 4 Te at 2.80 Å and 5 Cd at 3.39 to 3.42 Å. Form C, which is 0.21 eV higher, is at (0.25, 0.25, 0.25), with 4 Te at 2.79 Å and 6 Cd at 3.43 to 3.47 Å. Form D, which is 0.55 eV higher, is at (0.12, 0.38, 0.12), with 6 Te at 3.10 to 3.18 Å and 4 Cd at 3.14 Å.", "For the lowest interstitial, the limiting saddle, the other forms and the other saddle, DFT's energy is that of a structure which the potential relaxed and DFT didn't, since DFT's forces on it were already small.", "On the potential's interstitial and saddle, r²SCAN+rVV10 found forces of 0.04 eV/Å (rms), so small that the energy to be gained by relaxing was only estimated.", "In the supercell the potential has 0.80 eV for the saddle that limits its own easiest path, and on the same structures, with no atom moved, a second potential, PET-OMat, has 0.69 eV.", "The remaining notes are on the crystal's structure and ground state.", "The ground state's band edges weren't searched for again with spin–orbit coupling, so its gap with that may be too wide."]}, "run_times": {"this_property": ["The learned potential PET-MAD, relaxations and nudged elastic bands for an interstitial's hops (65 atoms, at least 2 paths, minima and saddles relaxed again with 257 atoms): 71 s on 16 vCPUs (Intel Xeon).", "The learned potential PET-MAD, finite-difference Hessian to precondition DFT's steps, 5 runs (65 atoms): 39 to 43 s each on 4 vCPUs (Intel Xeon), summing to 3.4 min.", "r²SCAN+rVV10 single point, 5 runs (65 atoms, 1 k-point, charged cell): 19 to 23 s each on 16 vCPUs (AMD EPYC), summing to 1.8 min.", "Together these used 60 vCPU-minutes."]}}